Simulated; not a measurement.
{"formula": "Li2BaMg2Si2", "space_group": "R-3m", "property": "core-level shift in X-ray photoemission", "of": {"line": "Mg 2p", "reference": "magnesium, in space group 194"}, "method": {"name": "r²SCAN without spin–orbit coupling, with a core electron lifted to the Fermi level on one atom in a supercell of 28 atoms, and the valence electrons relaxed (ΔSCF). Our own script subtracts the reference crystal's result", "program": "VASP 6.6.1", "known_error": "In our tests on 43 lines of metals it missed the measured shifts by 0.3 eV on average, and Pd's and Pt's in intermetallics were about 0.6 too high."}, "notes": ["A positive shift is a higher binding energy than the reference's. The initial-state part is from the level's depth in the ground state, and the screening part is positive where the hole is screened less well than in the reference. Satellites, vibrations and surfaces are left out.", "The level's depth is from the crystal's own cell, and the screening part from two runs of the supercell with the same settings, with the hole and without. There the hole's atom is a species of its own, and the others may have softer PAW files.", "The reference was calculated at its measured structure."], "caution": "Some of these results are doubtful; see the notes after them.", "values": {"binding_energy_from_the_fermi_level_eV": 49.67, "binding_energy_shift_eV": 0.17, "initial_state_part_eV": -0.33, "screening_part_eV": 0.5, "counted_from": "the Fermi level", "reference_counted_from": "the Fermi level"}, "structure": {"cell": {"a": 4.567, "c": 26.178}, "sites": [["Li", "6c", 0, 0, 0.4303], ["Ba", "3a", 0, 0, 0], ["Mg", "6c", 0, 0, 0.1357], ["Si", "6c", 0, 0, 0.2413]], "relaxed_in": "r²SCAN", "starting_structure": "a measured one from the Crystallography Open Database"}, "ground_state": {"method": "r²SCAN", "program": "our DFT code", "energy_above_hull_meV_per_atom": 0, "magnetic_order": "none"}, "notes_on_the_results": {"notes": ["The supercell has few carriers with which to screen the hole, and its Fermi level rises by 0.2 eV, so the energy may be too high by up to that much.", "The remaining notes are on the crystal's structure and ground state.", "The ground state's bands, in r²SCAN, touch or overlap only slightly, and that functional can close a real gap."]}, "run_times": {"this_property": ["VASP, r²SCAN ground state with its core levels, 2 runs: 19 s (2 atoms, 5,733 k-points) and 45 s (7 atoms, 578 k-points) on 16 vCPUs.", "VASP, r²SCAN ΔSCF core-level binding energy from a ground state and a core-hole run, 2 runs: 1.9 min (28 atoms, 50 k-points) and 2.1 min (36 atoms, 48 k-points) on 16 vCPUs (AMD EPYC).", "Together these used 82 vCPU-minutes.", "Its runs, timed or not, include those on its reference."]}}